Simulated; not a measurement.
{"material": "amorphous Si₀.₉B₀.₁O₁.₁₉N₀.₅₁ on 4H-SiC", "family": "amorphous insulators on GaN and silicon carbide", "design": {"channel": "4H-SiC", "host": "Si", "guest": "B", "share": 0.1, "nitrogen": 0.3}, "what": "one periodic stack of amorphous Si₀.₉B₀.₁O₁.₁₉N₀.₅₁ and 4H-SiC(0001), with two interfaces", "formula": "B4C120H24N24O56Si157", "method": "Quenched from the melt with the learned potential PET-MAD, and partly relaxed in r²SCAN with the channel's inner planes held. The barriers use this stack's line-up, HSE06 edges for the channel, and dielectric-dependent PBE0 edges for the vibrating glass. The channel is two mirrored halves, whose backs are capped with hydrogen and face each other across a gap.", "check_against_measurements": {"summary": "Barriers for holes were compared with 18 photoemission values from three groups, mostly of simple oxides on GaN. A change of insulator within one group's values was 0.63 eV off, against 1.03 eV for predicting no change, but among the metal oxides alone it was hardly better than predicting no change. Barriers for electrons failed the same check (1.6 eV off, no better than no change), and oxynitrides, the interface's own dipole and the other properties are unchecked.", "properties": {"barrier for holes": {"bar": "missed, with an error in a change of 0.63 eV, where 0.5 was allowed and predicting no change gives 1.03", "least_change_taken_as_resolved": "0.65 eV"}}, "failed": {"barrier for electrons": "an error in a change of 1.63 eV, against a bar of 0.50 and 1.60 for predicting no change"}}, "known_limit": "Against 12 measured cases on GaN and SiC, ten of this method's conduction edges were within about 0.8 eV, as often high as low. MgO's was about 3 eV too low, and that of an oxide of Al and Ti 1.5 eV too high. So a change in the barrier for electrons between insulators was no better than predicting none.", "caveats": ["By our own rule, a cell is partly crystallised if its cations' strongest Bragg peak is over half a perfect crystal's. Glassy ones have 0.15 to 0.4 of it, and some lie between.", "The hybrid's gaps of these glasses can miss those of real films by about 2 eV either way. Silica's is 9.9 eV against a measured 8.9 (Afanas'ev and Stesmans, 2000), and MgO's barriers on GaN are 2.3 eV for holes and 0.1 for electrons, against a measured 1.2 and 2.8 (Supardan and colleagues, 2019)."], "against_photoemission": "This very pair wasn't compared. In the check's SiO₂ on 4H-SiC, the insulator's conduction edge over the channel's valence edge is 0.13 eV above one group's measured value, and the barrier for holes is 0.88 eV above one group's measured value. Nitrogen moves the valence edge, and this design may miss by another amount.", "quench_ps": 13.8, "partly_crystallised": false, "strongest_bragg_peak_of_the_cations": 0.176, "barriers_ev": {"electrons": 3.314, "holes": 0.75}, "r2scan_gap_at_one_k_point_ev": 0.847, "largest_force_left_ev_angstrom": 0.101, "structure_from_learned_potential": {"lattice_angstrom": [[9.228, 5.328, 0.0], [-9.228, 5.328, 0.0], [0.0, 0.0, 45.643]], "sites_fractional": [["Si", 0.0003, 0.5019, 0.6008], ["Si", 0.1604, 0.8402, 0.6021], ["Si", 0.9911, 0.0047, 0.6015], ["Si", 0.1717, 0.3381, 0.5966], ["Si", 0.334, 0.6715, 0.5994], ["Si", 0.3341, 0.1744, 0.6016], ["Si", 0.5034, 0.5048, 0.5989], ["Si", 0.6683, 0.8391, 0.5991], ["Si", 0.5058, 0.0084, 0.6043], ["Si", 0.6683, 0.3401, 0.5997], ["Si", 0.8365, 0.6715, 0.6003], ["Si", 0.8369, 0.1732, 0.5968], ["C", 0.1658, 0.6732, 0.5877], ["C", 0.3348, 0.0049, 0.5903], ["C", 0.1645, 0.1667, 0.5874], ["C", 0.3372, 0.5059, 0.5852], ["C", 0.4999, 0.8393, 0.5879], ["C", 0.4994, 0.3355, 0.5859], ["C", 0.6691, 0.671, 0.5867], ["C", 0.8321, 0.0036, 0.5844], ["C", 0.6666, 0.1719, 0.5871], ["C", 0.8363, 0.5042, 0.5864], ["C", 0.9977, 0.8405, 0.587], ["C", 0.0054, 0.3398, 0.5854], ["Si", 0.166, 0.6681, 0.5457], ["Si", 0.334, 0.0009, 0.5465], ["Si", 0.1659, 0.1658, 0.5452], ["Si", 0.3343, 0.5012, 0.5443], ["Si", 0.4998, 0.835, 0.5456], ["Si", 0.4997, 0.3332, 0.5449], ["Si", 0.6673, 0.6674, 0.5451], ["Si", 0.8334, 1.0, 0.5442], ["Si", 0.6655, 0.167, 0.5453], ["Si", 0.8342, 0.5008, 0.5451], ["Si", 0.9992, 0.8345, 0.5454], ["Si", 0.0011, 0.3348, 0.5443], ["C", 0.1667, 0.5, 0.5316], ["C", 0.3333, 0.8333, 0.5316], ["C", 0.1667, 1.0, 0.5316], ["C", 0.3333, 0.3333, 0.5316], ["C", 0.5, 0.6667, 0.5316], ["C", 0.5, 0.1667, 0.5316], ["C", 0.6667, 0.5, 0.5316], ["C", 0.8333, 0.8333, 0.5316], ["C", 0.6667, 1.0, 0.5316], ["C", 0.8333, 0.3333, 0.5316], ["C", 0.0, 0.6667, 0.5316], ["C", 0.0, 0.1667, 0.5316], ["Si", 0.1667, 0.5, 0.4901], ["Si", 0.3333, 0.8333, 0.4901], ["Si", 0.1667, 1.0, 0.4901], ["Si", 0.3333, 0.3333, 0.4901], ["Si", 0.5, 0.6667, 0.4901], ["Si", 0.5, 0.1667, 0.4901], ["Si", 0.6667, 0.5, 0.4901], ["Si", 0.8333, 0.8333, 0.4901], ["Si", 0.6667, 1.0, 0.4901], ["Si", 0.8333, 0.3333, 0.4901], ["Si", 0.0, 0.6667, 0.4901], ["Si", 0.0, 0.1667, 0.4901], ["C", 0.1667, 0.6667, 0.4763], ["C", 0.3333, 0.0, 0.4763], ["C", 0.1667, 0.1667, 0.4763], ["C", 0.3333, 0.5, 0.4763], ["C", 0.5, 0.8333, 0.4763], ["C", 0.5, 0.3333, 0.4763], ["C", 0.6667, 0.6667, 0.4763], ["C", 0.8333, 0.0, 0.4763], ["C", 0.6667, 0.1667, 0.4763], ["C", 0.8333, 0.5, 0.4763], ["C", 0.0, 0.8333, 0.4763], ["C", 0.0, 0.3333, 0.4763], ["Si", 0.1667, 0.6667, 0.4349], ["Si", 0.3333, 0.0, 0.4349], ["Si", 0.1667, 0.1667, 0.4349], ["Si", 0.3333, 0.5, 0.4349], ["Si", 0.5, 0.8333, 0.4349], ["Si", 0.5, 0.3333, 0.4349], ["Si", 0.6667, 0.6667, 0.4349], ["Si", 0.8333, 0.0, 0.4349], ["Si", 0.6667, 0.1667, 0.4349], ["Si", 0.8333, 0.5, 0.4349], ["Si", 0.0, 0.8333, 0.4349], ["Si", 0.0, 0.3333, 0.4349], ["C", 1.0, 0.5, 0.4212], ["C", 0.1667, 0.8333, 0.4212], ["C", 0.0, 0.0, 0.4212], ["C", 0.1667, 0.3333, 0.4212], ["C", 0.3333, 0.6667, 0.4212], ["C", 0.3333, 0.1667, 0.4212], ["C", 0.5, 0.5, 0.4212], ["C", 0.6667, 0.8333, 0.4212], ["C", 0.5, 1.0, 0.4212], ["C", 0.6667, 0.3333, 0.4212], ["C", 0.8333, 0.6667, 0.4212], ["C", 0.8333, 0.1667, 0.4212], ["Si", 1.0, 0.5, 0.3797], ["Si", 0.1667, 0.8333, 0.3797], ["Si", 0.0, 0.0, 0.3797], ["Si", 0.1667, 0.3333, 0.3797], ["Si", 0.3333, 0.6667, 0.3797], ["Si", 0.3333, 0.1667, 0.3797], ["Si", 0.5, 0.5, 0.3797], ["Si", 0.6667, 0.8333, 0.3797], ["Si", 0.5, 1.0, 0.3797], ["Si", 0.6667, 0.3333, 0.3797], ["Si", 0.8333, 0.6667, 0.3797], ["Si", 0.8333, 0.1667, 0.3797], ["C", 0.1667, 0.6667, 0.3659], ["C", 0.3333, 0.0, 0.3659], ["C", 0.1667, 0.1667, 0.3659], ["C", 0.3333, 0.5, 0.3659], ["C", 0.5, 0.8333, 0.3659], ["C", 0.5, 0.3333, 0.3659], ["C", 0.6667, 0.6667, 0.3659], ["C", 0.8333, 0.0, 0.3659], ["C", 0.6667, 0.1667, 0.3659], ["C", 0.8333, 0.5, 0.3659], ["C", 0.0, 0.8333, 0.3659], ["C", 0.0, 0.3333, 0.3659], ["H", 0.1667, 0.6667, 0.3425], ["H", 0.3333, 0.0, 0.3425], ["H", 0.1667, 0.1667, 0.3425], ["H", 0.3333, 0.5, 0.3425], ["H", 0.5, 0.8333, 0.3425], ["H", 0.5, 0.3333, 0.3425], ["H", 0.6667, 0.6667, 0.3425], ["H", 0.8333, 0.0, 0.3425], ["H", 0.6667, 0.1667, 0.3425], ["H", 0.8333, 0.5, 0.3425], ["H", 0.0, 0.8333, 0.3425], ["H", 0.0, 0.3333, 0.3425], ["Si", 0.9951, 0.499, 0.0024], ["Si", 0.1704, 0.8357, 0.9975], ["Si", 0.0037, 0.0085, 0.9987], ["Si", 0.1645, 0.3412, 0.998], ["Si", 0.3383, 0.6659, 0.0005], ["Si", 0.3339, 0.1677, 0.0009], ["Si", 0.5015, 0.4962, 0.001], ["Si", 0.6671, 0.8288, 0.9999], ["Si", 0.5036, 0.9934, 0.9999], ["Si", 0.6618, 0.3226, 0.998], ["Si", 0.8339, 0.6664, 0.9994], ["Si", 0.8314, 0.1655, 0.0007], ["C", 0.1685, 0.6679, 0.0126], ["C", 0.3362, 0.9989, 0.0125], ["C", 0.1685, 0.1729, 0.0128], ["C", 0.3343, 0.4985, 0.0137], ["C", 0.5019, 0.8303, 0.0145], ["C", 0.5022, 0.3304, 0.0139], ["C", 0.6676, 0.6646, 0.0139], ["C", 0.8334, 0.999, 0.013], ["C", 0.6652, 0.1625, 0.014], ["C", 0.8264, 0.496, 0.0134], ["C", 0.0033, 0.8371, 0.0117], ["C", 0.9978, 0.3319, 0.0143], ["Si", 0.1673, 0.6676, 0.0548], ["Si", 0.3337, 0.9994, 0.0547], ["Si", 0.1669, 0.1683, 0.0547], ["Si", 0.3331, 0.4993, 0.0552], ["Si", 0.5005, 0.8328, 0.0555], ["Si", 0.501, 0.3329, 0.0553], ["Si", 0.6669, 0.6663, 0.0552], ["Si", 0.8334, 0.9998, 0.0549], ["Si", 0.6663, 0.1662, 0.0553], ["Si", 0.8309, 0.4987, 0.055], ["Si", 0.001, 0.8344, 0.0543], ["Si", 0.9998, 0.3327, 0.0554], ["C", 0.1667, 0.5, 0.0688], ["C", 0.3333, 0.8333, 0.0688], ["C", 0.1667, 1.0, 0.0688], ["C", 0.3333, 0.3333, 0.0688], ["C", 0.5, 0.6667, 0.0688], ["C", 0.5, 0.1667, 0.0688], ["C", 0.6667, 0.5, 0.0688], ["C", 0.8333, 0.8333, 0.0688], ["C", 0.6667, 1.0, 0.0688], ["C", 0.8333, 0.3333, 0.0688], ["C", 0.0, 0.6667, 0.0688], ["C", 0.0, 0.1667, 0.0688], ["Si", 0.1667, 0.5, 0.1103], ["Si", 0.3333, 0.8333, 0.1103], ["Si", 0.1667, 1.0, 0.1103], ["Si", 0.3333, 0.3333, 0.1103], ["Si", 0.5, 0.6667, 0.1103], ["Si", 0.5, 0.1667, 0.1103], ["Si", 0.6667, 0.5, 0.1103], ["Si", 0.8333, 0.8333, 0.1103], ["Si", 0.6667, 1.0, 0.1103], ["Si", 0.8333, 0.3333, 0.1103], ["Si", 0.0, 0.6667, 0.1103], ["Si", 0.0, 0.1667, 0.1103], ["C", 0.1667, 0.6667, 0.1241], ["C", 0.3333, 0.0, 0.1241], ["C", 0.1667, 0.1667, 0.1241], ["C", 0.3333, 0.5, 0.1241], ["C", 0.5, 0.8333, 0.1241], ["C", 0.5, 0.3333, 0.1241], ["C", 0.6667, 0.6667, 0.1241], ["C", 0.8333, 0.0, 0.1241], ["C", 0.6667, 0.1667, 0.1241], ["C", 0.8333, 0.5, 0.1241], ["C", 0.0, 0.8333, 0.1241], ["C", 0.0, 0.3333, 0.1241], ["Si", 0.1667, 0.6667, 0.1655], ["Si", 0.3333, 0.0, 0.1655], ["Si", 0.1667, 0.1667, 0.1655], ["Si", 0.3333, 0.5, 0.1655], ["Si", 0.5, 0.8333, 0.1655], ["Si", 0.5, 0.3333, 0.1655], ["Si", 0.6667, 0.6667, 0.1655], ["Si", 0.8333, 0.0, 0.1655], ["Si", 0.6667, 0.1667, 0.1655], ["Si", 0.8333, 0.5, 0.1655], ["Si", 0.0, 0.8333, 0.1655], ["Si", 0.0, 0.3333, 0.1655], ["C", 1.0, 0.5, 0.1792], ["C", 0.1667, 0.8333, 0.1792], ["C", 0.0, 0.0, 0.1792], ["C", 0.1667, 0.3333, 0.1792], ["C", 0.3333, 0.6667, 0.1792], ["C", 0.3333, 0.1667, 0.1792], ["C", 0.5, 0.5, 0.1792], ["C", 0.6667, 0.8333, 0.1792], ["C", 0.5, 1.0, 0.1792], ["C", 0.6667, 0.3333, 0.1792], ["C", 0.8333, 0.6667, 0.1792], ["C", 0.8333, 0.1667, 0.1792], ["Si", 1.0, 0.5, 0.2207], ["Si", 0.1667, 0.8333, 0.2207], ["Si", 0.0, 0.0, 0.2207], ["Si", 0.1667, 0.3333, 0.2207], ["Si", 0.3333, 0.6667, 0.2207], ["Si", 0.3333, 0.1667, 0.2207], ["Si", 0.5, 0.5, 0.2207], ["Si", 0.6667, 0.8333, 0.2207], ["Si", 0.5, 1.0, 0.2207], ["Si", 0.6667, 0.3333, 0.2207], ["Si", 0.8333, 0.6667, 0.2207], ["Si", 0.8333, 0.1667, 0.2207], ["C", 0.1667, 0.6667, 0.2345], ["C", 0.3333, 0.0, 0.2345], ["C", 0.1667, 0.1667, 0.2345], ["C", 0.3333, 0.5, 0.2345], ["C", 0.5, 0.8333, 0.2345], ["C", 0.5, 0.3333, 0.2345], ["C", 0.6667, 0.6667, 0.2345], ["C", 0.8333, 0.0, 0.2345], ["C", 0.6667, 0.1667, 0.2345], ["C", 0.8333, 0.5, 0.2345], ["C", 0.0, 0.8333, 0.2345], ["C", 0.0, 0.3333, 0.2345], ["H", 0.1667, 0.6667, 0.2579], ["H", 0.3333, 0.0, 0.2579], ["H", 0.1667, 0.1667, 0.2579], ["H", 0.3333, 0.5, 0.2579], ["H", 0.5, 0.8333, 0.2579], ["H", 0.5, 0.3333, 0.2579], ["H", 0.6667, 0.6667, 0.2579], ["H", 0.8333, 0.0, 0.2579], ["H", 0.6667, 0.1667, 0.2579], ["H", 0.8333, 0.5, 0.2579], ["H", 0.0, 0.8333, 0.2579], ["H", 0.0, 0.3333, 0.2579], ["Si", 0.6713, 0.508, 0.6498], ["N", 0.7527, 0.762, 0.8257], ["N", 0.9992, 0.7118, 0.9168], ["O", 0.3244, 0.3753, 0.6849], ["Si", 0.5696, 0.0246, 0.6753], ["O", 0.525, 0.6006, 0.8056], ["O", 0.0808, 0.0954, 0.8524], ["O", 0.8258, 0.1731, 0.9645], ["O", 0.3824, 0.5077, 0.919], ["O", 0.4843, 0.3253, 0.9188], ["O", 0.3751, 0.8367, 0.7415], ["Si", 0.998, 0.5003, 0.6762], ["N", 0.8533, 0.8719, 0.9211], ["N", 0.1535, 0.5456, 0.9217], ["Si", 0.5117, 0.9617, 0.9289], ["N", 0.3212, 0.188, 0.8113], ["B", 0.6686, 0.7012, 0.7981], ["O", 0.329, 0.2039, 0.6376], ["Si", 0.1814, 0.5006, 0.6478], ["N", 0.0189, 0.4837, 0.6379], ["O", 0.1268, 0.8485, 0.6373], ["O", 0.7918, 0.9878, 0.7726], ["O", 0.889, 0.3415, 0.922], ["B", 0.0722, 0.9731, 0.755], ["O", 0.6537, 0.1103, 0.7424], ["Si", 0.7467, 0.2246, 0.9398], ["O", 0.6713, 0.3654, 0.6353], ["O", 0.7356, 0.045, 0.6766], ["O", 0.3149, 0.7737, 0.8413], ["O", 0.0167, 0.045, 0.9636], ["Si", 0.266, 0.4649, 0.7061], ["O", 0.6572, 0.4951, 0.6845], ["Si", 0.4606, 0.9029, 0.8251], ["O", 0.3878, 0.6242, 0.7127], ["Si", 0.7014, 0.8732, 0.8437], ["Si", 0.7877, 0.129, 0.7616], ["O", 0.6074, 0.9019, 0.8185], ["O", 0.8587, 0.6432, 0.722], ["N", 0.5026, 0.0084, 0.8582], ["Si", 0.4739, 0.2988, 0.8335], ["N", 0.7676, 0.273, 0.857], ["N", 0.8327, 0.6594, 0.6385], ["N", 0.1757, 0.9333, 0.7681], ["Si", 0.0084, 0.0255, 0.9284], ["O", 0.5434, 0.8307, 0.9183], ["O", 0.206, 0.3633, 0.6346], ["Si", 0.4794, 0.7979, 0.7191], ["N", 0.6628, 0.6287, 0.9189], ["O", 0.4993, 0.4824, 0.9656], ["N", 0.5097, 0.4952, 0.6371], ["Si", 0.9899, 0.7601, 0.6601], ["O", 0.6101, 0.308, 0.8151], ["B", 0.9599, 0.3429, 0.7981], ["O", 0.3578, 0.6669, 0.9647], ["O", 0.045, 0.6681, 0.6789], ["Si", 0.3166, 0.8884, 0.8661], ["O", 0.1461, 0.007, 0.9189], ["Si", 0.0975, 0.6403, 0.9015], ["Si", 0.758, 0.4818, 0.7097], ["Si", 0.7662, 0.8581, 0.7496], ["O", 0.5697, 0.7294, 0.8625], ["O", 0.5217, 0.9737, 0.9645], ["O", 0.3799, 0.2083, 0.8624], ["O", 0.0361, 0.3093, 0.8632], ["Si", 0.467, 0.2032, 0.9421], ["O", 0.1857, 0.8473, 0.9613], ["Si", 0.0279, 0.417, 0.9438], ["O", 0.9723, 0.4915, 0.9673], ["O", 0.5242, 0.0258, 0.6401], ["N", 0.2535, 0.8144, 0.8998], ["N", 0.4183, 0.1243, 0.7528], ["Si", 0.5851, 0.6194, 0.8397], ["O", 0.8379, 0.6695, 0.964], ["Si", 0.2827, 0.1242, 0.7755], ["O", 0.8498, 0.4132, 0.6939], ["Si", 0.6709, 0.7947, 0.9293], ["O", 0.5517, 0.1448, 0.6949], ["O", 0.2093, 0.9405, 0.8515], ["O", 0.6668, 0.8172, 0.9646], ["Si", 0.8457, 0.7064, 0.9289], ["O", 0.7138, 0.7161, 0.7706], ["Si", 0.3399, 0.9374, 0.7624], ["O", 0.6839, 0.8648, 0.6345], ["B", 0.92, 0.7893, 0.7155], ["O", 0.9341, 0.2112, 0.7413], ["Si", 0.9796, 0.141, 0.8715], ["N", 0.1395, 0.4714, 0.6836], ["O", 0.9598, 0.0105, 0.6377], ["Si", 0.7597, 0.3057, 0.8198], ["N", 0.6577, 0.1062, 0.9119], ["Si", 0.0885, 0.261, 0.7571], ["O", 0.0168, 0.5505, 0.8728], ["O", 0.4103, 0.9411, 0.7948], ["Si", 0.5653, 0.187, 0.7306], ["Si", 0.2818, 0.5346, 0.9412], ["O", 0.6554, 0.3636, 0.7332], ["O", 0.0798, 0.3432, 0.7872], ["Si", 0.1676, 0.8705, 0.9262], ["Si", 0.9547, 0.3995, 0.8558], ["O", 0.4604, 0.8678, 0.6882], ["O", 0.0144, 0.149, 0.9067], ["N", 0.9396, 0.8914, 0.7383], ["N", 0.1537, 0.3796, 0.9608], ["N", 0.7931, 0.03, 0.8638], ["Si", 0.5114, 0.481, 0.93], ["N", 0.135, 0.1305, 0.7617], ["O", 0.3205, 0.6456, 0.6353], ["N", 0.6374, 0.2757, 0.9591], ["O", 0.4053, 0.041, 0.9264], ["N", 0.809, 0.235, 0.791], ["Si", 0.811, 0.0188, 0.6484], ["Si", 0.3529, 0.3551, 0.6515], ["O", 0.3409, 0.1749, 0.9652], ["O", 0.542, 0.459, 0.8488], ["O", 0.2109, 0.3804, 0.736], ["O", 0.9562, 0.8403, 0.6868], ["Si", 0.676, 0.1061, 0.8736], ["Si", 0.2309, 0.0988, 0.8445], ["N", 0.9486, 0.4371, 0.8196], ["O", 0.8477, 0.1695, 0.6319], ["N", 0.6468, 0.8398, 0.7252]]}, "structure_after_r2scan": {"lattice_angstrom": [[9.228, 5.328, 0.0], [-9.228, 5.328, 0.0], [0.0, 0.0, 45.643]], "sites_fractional": [["Si", 0.9996, 0.4994, 0.6012], ["Si", 0.1593, 0.8376, 0.6026], ["Si", 0.9905, 0.0025, 0.6019], ["Si", 0.1704, 0.3357, 0.5969], ["Si", 0.3331, 0.669, 0.5998], ["Si", 0.3335, 0.1721, 0.6017], ["Si", 0.5023, 0.5025, 0.5993], ["Si", 0.6674, 0.837, 0.5994], ["Si", 0.5049, 0.0055, 0.6049], ["Si", 0.6674, 0.338, 0.5999], ["Si", 0.8354, 0.6689, 0.6009], ["Si", 0.8356, 0.1708, 0.5975], ["C", 0.1654, 0.6716, 0.5879], ["C", 0.334, 0.0027, 0.5907], ["C", 0.1639, 0.165, 0.5875], ["C", 0.3361, 0.5037, 0.5853], ["C", 0.499, 0.8369, 0.5881], ["C", 0.4988, 0.3337, 0.5859], ["C", 0.6682, 0.6692, 0.5869], ["C", 0.8314, 0.002, 0.5846], ["C", 0.6658, 0.1697, 0.5874], ["C", 0.8357, 0.5023, 0.5865], ["C", 0.997, 0.8383, 0.5873], ["C", 0.0039, 0.3372, 0.5855], ["Si", 0.166, 0.6679, 0.5459], ["Si", 0.3339, 0.0005, 0.5467], ["Si", 0.1656, 0.1654, 0.5453], ["Si", 0.3344, 0.5009, 0.5445], ["Si", 0.4996, 0.8346, 0.5459], ["Si", 0.4996, 0.3328, 0.5451], ["Si", 0.6672, 0.667, 0.5453], ["Si", 0.8333, 0.9998, 0.5444], ["Si", 0.6654, 0.1666, 0.5456], ["Si", 0.8343, 0.5005, 0.5453], ["Si", 0.9989, 0.8341, 0.5457], ["Si", 0.0008, 0.3342, 0.5445], ["C", 0.1667, 0.5, 0.5316], ["C", 0.3333, 0.8333, 0.5316], ["C", 0.1667, 1.0, 0.5316], ["C", 0.3333, 0.3333, 0.5316], ["C", 0.5, 0.6667, 0.5316], ["C", 0.5, 0.1667, 0.5316], ["C", 0.6667, 0.5, 0.5316], ["C", 0.8333, 0.8333, 0.5316], ["C", 0.6667, 1.0, 0.5316], ["C", 0.8333, 0.3333, 0.5316], ["C", 0.0, 0.6667, 0.5316], ["C", 0.0, 0.1667, 0.5316], ["Si", 0.1667, 0.5, 0.4901], ["Si", 0.3333, 0.8333, 0.4901], ["Si", 0.1667, 1.0, 0.4901], ["Si", 0.3333, 0.3333, 0.4901], ["Si", 0.5, 0.6667, 0.4901], ["Si", 0.5, 0.1667, 0.4901], ["Si", 0.6667, 0.5, 0.4901], ["Si", 0.8333, 0.8333, 0.4901], ["Si", 0.6667, 1.0, 0.4901], ["Si", 0.8333, 0.3333, 0.4901], ["Si", 0.0, 0.6667, 0.4901], ["Si", 0.0, 0.1667, 0.4901], ["C", 0.1667, 0.6667, 0.4763], ["C", 0.3333, 0.0, 0.4763], ["C", 0.1667, 0.1667, 0.4763], ["C", 0.3333, 0.5, 0.4763], ["C", 0.5, 0.8333, 0.4763], ["C", 0.5, 0.3333, 0.4763], ["C", 0.6667, 0.6667, 0.4763], ["C", 0.8333, 0.0, 0.4763], ["C", 0.6667, 0.1667, 0.4763], ["C", 0.8333, 0.5, 0.4763], ["C", 0.0, 0.8333, 0.4763], ["C", 0.0, 0.3333, 0.4763], ["Si", 0.1667, 0.6667, 0.4349], ["Si", 0.3333, 0.0, 0.4349], ["Si", 0.1667, 0.1667, 0.4349], ["Si", 0.3333, 0.5, 0.4349], ["Si", 0.5, 0.8333, 0.4349], ["Si", 0.5, 0.3333, 0.4349], ["Si", 0.6667, 0.6667, 0.4349], ["Si", 0.8333, 0.0, 0.4349], ["Si", 0.6667, 0.1667, 0.4349], ["Si", 0.8333, 0.5, 0.4349], ["Si", 0.0, 0.8333, 0.4349], ["Si", 0.0, 0.3333, 0.4349], ["C", 1.0, 0.5, 0.4212], ["C", 0.1667, 0.8333, 0.4212], ["C", 0.0, 0.0, 0.4212], ["C", 0.1667, 0.3333, 0.4212], ["C", 0.3333, 0.6667, 0.4212], ["C", 0.3333, 0.1667, 0.4212], ["C", 0.5, 0.5, 0.4212], ["C", 0.6667, 0.8333, 0.4212], ["C", 0.5, 1.0, 0.4212], ["C", 0.6667, 0.3333, 0.4212], ["C", 0.8333, 0.6667, 0.4212], ["C", 0.8333, 0.1667, 0.4212], ["Si", 1.0, 0.5, 0.3797], ["Si", 0.1667, 0.8333, 0.3797], ["Si", 0.0, 0.0, 0.3797], ["Si", 0.1667, 0.3333, 0.3797], ["Si", 0.3333, 0.6667, 0.3797], ["Si", 0.3333, 0.1667, 0.3797], ["Si", 0.5, 0.5, 0.3797], ["Si", 0.6667, 0.8333, 0.3797], ["Si", 0.5, 1.0, 0.3797], ["Si", 0.6667, 0.3333, 0.3797], ["Si", 0.8333, 0.6667, 0.3797], ["Si", 0.8333, 0.1667, 0.3797], ["C", 0.1667, 0.6667, 0.3659], ["C", 0.3333, 0.0, 0.3659], ["C", 0.1667, 0.1667, 0.3659], ["C", 0.3333, 0.5, 0.3659], ["C", 0.5, 0.8333, 0.3659], ["C", 0.5, 0.3333, 0.3659], ["C", 0.6667, 0.6667, 0.3659], ["C", 0.8333, 0.0, 0.3659], ["C", 0.6667, 0.1667, 0.3659], ["C", 0.8333, 0.5, 0.3659], ["C", 0.0, 0.8333, 0.3659], ["C", 0.0, 0.3333, 0.3659], ["H", 0.1667, 0.6667, 0.3425], ["H", 0.3333, 0.0, 0.3425], ["H", 0.1667, 0.1667, 0.3425], ["H", 0.3333, 0.5, 0.3425], ["H", 0.5, 0.8333, 0.3425], ["H", 0.5, 0.3333, 0.3425], ["H", 0.6667, 0.6667, 0.3425], ["H", 0.8333, 0.0, 0.3425], ["H", 0.6667, 0.1667, 0.3425], ["H", 0.8333, 0.5, 0.3425], ["H", 0.0, 0.8333, 0.3425], ["H", 0.0, 0.3333, 0.3425], ["Si", 0.994, 0.4963, 0.0024], ["Si", 0.1691, 0.833, 0.9978], ["Si", 0.0022, 0.0052, 0.999], ["Si", 0.1632, 0.3379, 0.9985], ["Si", 0.337, 0.663, 0.0005], ["Si", 0.3326, 0.165, 0.0011], ["Si", 0.5, 0.4938, 0.001], ["Si", 0.6664, 0.8268, 0.0001], ["Si", 0.5022, 0.9906, 0.0002], ["Si", 0.6606, 0.3201, 0.9982], ["Si", 0.8333, 0.6642, 0.9997], ["Si", 0.8303, 0.1631, 0.001], ["C", 0.1673, 0.6653, 0.0126], ["C", 0.335, 0.9967, 0.0128], ["C", 0.1673, 0.1698, 0.013], ["C", 0.3335, 0.4963, 0.0139], ["C", 0.5007, 0.8276, 0.0146], ["C", 0.5008, 0.3284, 0.0141], ["C", 0.6665, 0.6622, 0.0139], ["C", 0.8326, 0.9971, 0.0132], ["C", 0.6643, 0.1603, 0.0142], ["C", 0.8261, 0.4944, 0.0136], ["C", 0.0023, 0.8349, 0.0119], ["C", 0.9967, 0.3297, 0.0146], ["Si", 0.1672, 0.6671, 0.0547], ["Si", 0.3337, 0.9991, 0.0547], ["Si", 0.1668, 0.168, 0.0547], ["Si", 0.333, 0.4989, 0.0551], ["Si", 0.5002, 0.8322, 0.0554], ["Si", 0.501, 0.3326, 0.0552], ["Si", 0.6666, 0.6658, 0.0551], ["Si", 0.8331, 0.9994, 0.0549], ["Si", 0.6661, 0.1658, 0.0552], ["Si", 0.8306, 0.4983, 0.055], ["Si", 0.0008, 0.8341, 0.0543], ["Si", 0.9996, 0.3322, 0.0554], ["C", 0.1667, 0.5, 0.0688], ["C", 0.3333, 0.8333, 0.0688], ["C", 0.1667, 1.0, 0.0688], ["C", 0.3333, 0.3333, 0.0688], ["C", 0.5, 0.6667, 0.0688], ["C", 0.5, 0.1667, 0.0688], ["C", 0.6667, 0.5, 0.0688], ["C", 0.8333, 0.8333, 0.0688], ["C", 0.6667, 1.0, 0.0688], ["C", 0.8333, 0.3333, 0.0688], ["C", 0.0, 0.6667, 0.0688], ["C", 0.0, 0.1667, 0.0688], ["Si", 0.1667, 0.5, 0.1103], ["Si", 0.3333, 0.8333, 0.1103], ["Si", 0.1667, 1.0, 0.1103], ["Si", 0.3333, 0.3333, 0.1103], ["Si", 0.5, 0.6667, 0.1103], ["Si", 0.5, 0.1667, 0.1103], ["Si", 0.6667, 0.5, 0.1103], ["Si", 0.8333, 0.8333, 0.1103], ["Si", 0.6667, 1.0, 0.1103], ["Si", 0.8333, 0.3333, 0.1103], ["Si", 0.0, 0.6667, 0.1103], ["Si", 0.0, 0.1667, 0.1103], ["C", 0.1667, 0.6667, 0.1241], ["C", 0.3333, 0.0, 0.1241], ["C", 0.1667, 0.1667, 0.1241], ["C", 0.3333, 0.5, 0.1241], ["C", 0.5, 0.8333, 0.1241], ["C", 0.5, 0.3333, 0.1241], ["C", 0.6667, 0.6667, 0.1241], ["C", 0.8333, 0.0, 0.1241], ["C", 0.6667, 0.1667, 0.1241], ["C", 0.8333, 0.5, 0.1241], ["C", 0.0, 0.8333, 0.1241], ["C", 0.0, 0.3333, 0.1241], ["Si", 0.1667, 0.6667, 0.1655], ["Si", 0.3333, 0.0, 0.1655], ["Si", 0.1667, 0.1667, 0.1655], ["Si", 0.3333, 0.5, 0.1655], ["Si", 0.5, 0.8333, 0.1655], ["Si", 0.5, 0.3333, 0.1655], ["Si", 0.6667, 0.6667, 0.1655], ["Si", 0.8333, 0.0, 0.1655], ["Si", 0.6667, 0.1667, 0.1655], ["Si", 0.8333, 0.5, 0.1655], ["Si", 0.0, 0.8333, 0.1655], ["Si", 0.0, 0.3333, 0.1655], ["C", 1.0, 0.5, 0.1792], ["C", 0.1667, 0.8333, 0.1792], ["C", 0.0, 0.0, 0.1792], ["C", 0.1667, 0.3333, 0.1792], ["C", 0.3333, 0.6667, 0.1792], ["C", 0.3333, 0.1667, 0.1792], ["C", 0.5, 0.5, 0.1792], ["C", 0.6667, 0.8333, 0.1792], ["C", 0.5, 1.0, 0.1792], ["C", 0.6667, 0.3333, 0.1792], ["C", 0.8333, 0.6667, 0.1792], ["C", 0.8333, 0.1667, 0.1792], ["Si", 1.0, 0.5, 0.2207], ["Si", 0.1667, 0.8333, 0.2207], ["Si", 0.0, 0.0, 0.2207], ["Si", 0.1667, 0.3333, 0.2207], ["Si", 0.3333, 0.6667, 0.2207], ["Si", 0.3333, 0.1667, 0.2207], ["Si", 0.5, 0.5, 0.2207], ["Si", 0.6667, 0.8333, 0.2207], ["Si", 0.5, 1.0, 0.2207], ["Si", 0.6667, 0.3333, 0.2207], ["Si", 0.8333, 0.6667, 0.2207], ["Si", 0.8333, 0.1667, 0.2207], ["C", 0.1667, 0.6667, 0.2345], ["C", 0.3333, 0.0, 0.2345], ["C", 0.1667, 0.1667, 0.2345], ["C", 0.3333, 0.5, 0.2345], ["C", 0.5, 0.8333, 0.2345], ["C", 0.5, 0.3333, 0.2345], ["C", 0.6667, 0.6667, 0.2345], ["C", 0.8333, 0.0, 0.2345], ["C", 0.6667, 0.1667, 0.2345], ["C", 0.8333, 0.5, 0.2345], ["C", 0.0, 0.8333, 0.2345], ["C", 0.0, 0.3333, 0.2345], ["H", 0.1667, 0.6667, 0.2579], ["H", 0.3333, 0.0, 0.2579], ["H", 0.1667, 0.1667, 0.2579], ["H", 0.3333, 0.5, 0.2579], ["H", 0.5, 0.8333, 0.2579], ["H", 0.5, 0.3333, 0.2579], ["H", 0.6667, 0.6667, 0.2579], ["H", 0.8333, 0.0, 0.2579], ["H", 0.6667, 0.1667, 0.2579], ["H", 0.8333, 0.5, 0.2579], ["H", 0.0, 0.8333, 0.2579], ["H", 0.0, 0.3333, 0.2579], ["Si", 0.6687, 0.5032, 0.6504], ["N", 0.755, 0.7476, 0.8278], ["N", 0.9992, 0.7056, 0.9173], ["O", 0.3212, 0.3667, 0.6851], ["Si", 0.5671, 0.0137, 0.6763], ["O", 0.5319, 0.5762, 0.8078], ["O", 0.0793, 0.0821, 0.8542], ["O", 0.8246, 0.1703, 0.9648], ["O", 0.3799, 0.5017, 0.9192], ["O", 0.4804, 0.3184, 0.9191], ["O", 0.3761, 0.8264, 0.7424], ["Si", 0.996, 0.4935, 0.6763], ["N", 0.8527, 0.865, 0.9216], ["N", 0.1506, 0.5389, 0.9222], ["Si", 0.51, 0.9546, 0.9294], ["N", 0.3206, 0.1768, 0.8128], ["B", 0.6734, 0.6837, 0.7999], ["O", 0.3273, 0.1998, 0.6377], ["Si", 0.1815, 0.4972, 0.6484], ["N", 0.0189, 0.4788, 0.6382], ["O", 0.1246, 0.843, 0.6378], ["O", 0.7906, 0.9751, 0.7742], ["O", 0.8861, 0.3351, 0.9221], ["B", 0.0711, 0.9608, 0.7563], ["O", 0.652, 0.0975, 0.7431], ["Si", 0.7439, 0.219, 0.94], ["O", 0.6699, 0.3624, 0.6354], ["O", 0.7343, 0.0367, 0.6775], ["O", 0.3142, 0.7599, 0.8422], ["O", 0.0144, 0.0403, 0.964], ["Si", 0.2623, 0.4546, 0.7069], ["O", 0.6517, 0.4821, 0.6849], ["Si", 0.4604, 0.8887, 0.8259], ["O", 0.3845, 0.6128, 0.7138], ["Si", 0.7016, 0.8583, 0.8452], ["Si", 0.7853, 0.1149, 0.7624], ["O", 0.6045, 0.8822, 0.82], ["O", 0.8546, 0.6329, 0.7219], ["N", 0.5019, 0.996, 0.8587], ["Si", 0.4731, 0.286, 0.8353], ["N", 0.7674, 0.2622, 0.858], ["N", 0.8305, 0.655, 0.6392], ["N", 0.1756, 0.9219, 0.7694], ["Si", 0.0073, 0.0189, 0.9288], ["O", 0.5427, 0.8242, 0.9191], ["O", 0.2053, 0.3596, 0.6349], ["Si", 0.4805, 0.7868, 0.7203], ["N", 0.6617, 0.622, 0.9201], ["O", 0.4957, 0.4763, 0.9658], ["N", 0.5078, 0.4911, 0.6375], ["Si", 0.988, 0.7546, 0.6607], ["O", 0.608, 0.2943, 0.8166], ["B", 0.9582, 0.3319, 0.7985], ["O", 0.357, 0.6613, 0.9647], ["O", 0.0423, 0.661, 0.6792], ["Si", 0.3157, 0.8768, 0.8663], ["O", 0.1451, 0.0007, 0.9197], ["Si", 0.0948, 0.633, 0.9017], ["Si", 0.7543, 0.4709, 0.71], ["Si", 0.7653, 0.8453, 0.7512], ["O", 0.5724, 0.7139, 0.8645], ["O", 0.5201, 0.9679, 0.965], ["O", 0.3766, 0.1924, 0.8639], ["O", 0.0358, 0.2992, 0.8636], ["Si", 0.4639, 0.1969, 0.9423], ["O", 0.1841, 0.8419, 0.9619], ["Si", 0.025, 0.4094, 0.944], ["O", 0.9677, 0.4826, 0.9675], ["O", 0.5219, 0.0174, 0.6408], ["N", 0.2529, 0.8066, 0.9004], ["N", 0.4184, 0.1132, 0.7542], ["Si", 0.5913, 0.604, 0.8421], ["O", 0.8392, 0.6651, 0.9644], ["Si", 0.282, 0.1136, 0.7768], ["O", 0.8478, 0.4047, 0.6939], ["Si", 0.6708, 0.7887, 0.9297], ["O", 0.5479, 0.1324, 0.6959], ["O", 0.2063, 0.9262, 0.8518], ["O", 0.6684, 0.8149, 0.9649], ["Si", 0.8453, 0.7002, 0.9293], ["O", 0.7158, 0.7042, 0.7723], ["Si", 0.3393, 0.9255, 0.7636], ["O", 0.6831, 0.8605, 0.6348], ["B", 0.9183, 0.7801, 0.7163], ["O", 0.9317, 0.1969, 0.7421], ["Si", 0.9782, 0.1309, 0.8721], ["N", 0.1377, 0.4644, 0.684], ["O", 0.9588, 0.0064, 0.638], ["Si", 0.7582, 0.2926, 0.8205], ["N", 0.6545, 0.0983, 0.9125], ["Si", 0.0862, 0.248, 0.7581], ["O", 0.0145, 0.5405, 0.8733], ["O", 0.411, 0.9283, 0.7957], ["Si", 0.5639, 0.1752, 0.7317], ["Si", 0.2793, 0.5284, 0.9413], ["O", 0.6552, 0.3524, 0.7337], ["O", 0.0787, 0.3321, 0.7878], ["Si", 0.1701, 0.8661, 0.9265], ["Si", 0.954, 0.3893, 0.8562], ["O", 0.4609, 0.8557, 0.6889], ["O", 0.0126, 0.1429, 0.9075], ["N", 0.939, 0.8795, 0.7395], ["N", 0.1521, 0.3754, 0.9613], ["N", 0.7915, 0.0179, 0.8651], ["Si", 0.5083, 0.4744, 0.9301], ["N", 0.1332, 0.1185, 0.7634], ["O", 0.3197, 0.6416, 0.6356], ["N", 0.6339, 0.2693, 0.9595], ["O", 0.401, 0.0325, 0.9273], ["N", 0.8072, 0.2227, 0.7916], ["Si", 0.8098, 0.0134, 0.649], ["Si", 0.3518, 0.3502, 0.6518], ["O", 0.3387, 0.1704, 0.9655], ["O", 0.5469, 0.4439, 0.8524], ["O", 0.2068, 0.3671, 0.7364], ["O", 0.9559, 0.8339, 0.6875], ["Si", 0.6748, 0.0949, 0.8741], ["Si", 0.2286, 0.0852, 0.8454], ["N", 0.9461, 0.4252, 0.8202], ["O", 0.8456, 0.1644, 0.6326], ["N", 0.6466, 0.8264, 0.7266]]}, "definitions": "The barrier for holes is the channel's valence edge less the insulator's, and that for electrons is the insulator's conduction edge less the channel's. By our own rule, the glass's valence edge passes over one filled level for every 20 anions, which in oxides usually puts it 0.2 to 0.7 eV under the highest, and with nitrogen can put it further. Its conduction edge passes over up to as many empty levels that are spread over fewer than ten atoms.", "run_times": ["r²SCAN and HSE06 on the channel's crystal (8 atoms): 8 s on 16 vCPUs (Intel Xeon).", "melt, quench and vibrations of the glass with PET-MAD, 6 runs (121 atoms): 959 to 3,407 s each on 4 vCPUs (AMD EPYC, Intel Xeon).", "r²SCAN relaxation of the glass in the DFT code, 6 runs (121 atoms): 164 to 285 s each on 16 vCPUs (AMD EPYC, Intel Xeon).", "levels of the glass in the DFT code, once with HSE06 and twice with dielectric-dependent PBE0, 6 runs (121 atoms): 162 to 346 s each on 16 vCPUs (AMD EPYC, Intel Xeon).", "melt and quench of the insulator on the channel with PET-MAD, 10 runs (289 atoms): 600 to 1,843 s each on 16 vCPUs (Intel Xeon).", "r²SCAN relaxation of the stack in the DFT code, 10 runs (385 atoms): 162 to 666 s each on 16 vCPUs (AMD EPYC, Intel Xeon)."]}